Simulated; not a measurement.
{"formula": "Ba16Rh3Au5", "space_group": "Cm", "property": "relaxed structure and formation energy", "method": {"name": "r²SCAN", "program": "dft", "known_error": "On alloys and other crystals with few anions or none in our tests, it missed measured formation enthalpies by 0.05 eV per atom and volumes by 1.5% on average. Its competing phases and elements may have used any of our builds. Put on one zero, their energies agreed within 0.13 meV per atom in nine of ten, but about one magnetic run in fifty ended in another state."}, "notes": ["A learned potential took the relaxation's first steps, and DFT finished it. No distortion of lower symmetry was looked for, except any that an order of spins or orbitals brings, so the crystal may be unstable against one.", "The values with spin–orbit coupling rest on a further run, with no atom moved. All the others leave it out.", "The hull is built from a list of measured and predicted phases of these elements, in the same method. Most of those were relaxed by a learned potential and then loosely by DFT, which in a few left the potential's cell as it was.", "In our tests the cohesive energies of 22 transition metals missed by 0.4 eV per atom on average, and a compound carries its elements' errors in proportion.", "The states at the Fermi level are averaged over about 0.1 eV.", "A label such as Ba1 counts that element's sites, in the structure's order.", "The formation energy is relative to bcc Ba, fcc Rh and fcc Au.", "Our list of phases has no other structure of this formula, so none was compared."], "structure": {"cell": {"a": 16.105, "b": 9.212, "c": 15.173, "beta": 90.34}, "sites": [["Ba", "2a", 0, 0, 0], ["Ba", "2a", 0.0025, 0, 0.5036], ["Ba", "2a", 0.1548, 0, 0.7832], ["Ba", "2a", 0.3139, 0, 0.2777], ["Ba", "2a", 0.4803, 0, 0.5179], ["Ba", "2a", 0.5005, 0, 0.0072], ["Ba", "2a", 0.65, 0, 0.7812], ["Ba", "2a", 0.8288, 0, 0.2655], ["Ba", "4b", 0.0812, 0.2389, 0.278], ["Ba", "4b", 0.2273, 0.2594, 0.0099], ["Ba", "4b", 0.2405, 0.2306, 0.5138], ["Ba", "4b", 0.4199, 0.2499, 0.7764], ["Rh", "2a", 0.1598, 0, 0.3938], ["Rh", "4b", 0.0751, 0.2512, 0.8922], ["Au", "2a", 0.3251, 0, 0.655], ["Au", "2a", 0.6568, 0, 0.1512], ["Au", "2a", 0.8246, 0, 0.8909], ["Au", "4b", 0.4076, 0.2501, 0.3907]], "relaxed_in": "r²SCAN", "before_relaxation": {"source": "a calculated one from the Alexandria database", "space_group": "Cm", "cell": {"a": 16.208, "b": 9.278, "c": 15.203, "beta": 90.25}, "sites": [["Ba", "2a", 0, 0, 0], ["Ba", "2a", 0.0013, 0, 0.5031], ["Ba", "2a", 0.1547, 0, 0.7783], ["Ba", "2a", 0.3144, 0, 0.2724], ["Ba", "2a", 0.4822, 0, 0.5142], ["Ba", "2a", 0.4996, 0, 0.0041], ["Ba", "2a", 0.6511, 0, 0.7757], ["Ba", "2a", 0.828, 0, 0.2622], ["Ba", "4b", 0.08, 0.2385, 0.273], ["Ba", "4b", 0.2296, 0.2575, 0.0072], ["Ba", "4b", 0.2398, 0.2325, 0.5103], ["Ba", "4b", 0.4199, 0.25, 0.7716], ["Rh", "2a", 0.1592, 0, 0.3903], ["Rh", "4b", 0.0755, 0.2513, 0.889], ["Au", "2a", 0.325, 0, 0.6502], ["Au", "2a", 0.6565, 0, 0.1468], ["Au", "2a", 0.8254, 0, 0.8875], ["Au", "4b", 0.4074, 0.2501, 0.3875]]}}, "values": {"formation_energy_eV_per_atom": -0.452, "energy_above_hull_meV_per_atom": 7, "cohesive_energy_eV_per_atom": 3.2, "band_gap_eV": 0.0, "states_at_fermi_level_per_eV_per_atom": 0.63, "unenhanced_sommerfeld_coefficient_mJ_per_K2_per_mol_of_atoms": 1.48, "density_g_per_cm3": 5.15, "volume_Å3_per_atom": 46.9, "magnetic_order": "none", "formation_energy_with_spin_orbit_eV_per_atom": -0.447, "band_gap_with_spin_orbit_eV": 0.0, "states_at_fermi_level_with_spin_orbit_per_eV_per_atom": 0.64, "dimensions_of_bonding": 3, "is_polar": true, "nearest_neighbours_Å": {"Ba–Rh": 3.03, "Ba–Au": 3.22}, "neighbours": {"Ba1, Ba3, Ba6 and Ba7": "2 Rh at 3.08 to 3.13 Å and 1 Au at 3.26 to 3.37 Å", "Ba2, Ba4, Ba9, Ba10, Ba11 and Ba12": "1 Rh at 3.03 to 3.08 Å and 2 Au at 3.24 to 3.32 Å", "Ba5 and Ba8": "3 Au at 3.22 to 3.26 Å", "Rh1 and Rh2": "6 Ba at 3.03 to 3.13 Å [octahedron, angles 84 to 96°]", "Au1 and Au2": "6 Ba at 3.26 to 3.37 Å [octahedron, angles 80 to 96°]", "Au3 and Au4": "6 Ba at 3.22 to 3.29 Å [octahedron, angles 82 to 98°]"}, "lowest_mixture_of_other_formulas": [{"formula": "Ba6RhAu2", "space_group": "P2_1/c", "share_of_atoms": 0.75, "formation_energy_eV_per_atom": -0.472, "structure_is_from": "OQMD"}, {"formula": "Ba5RhAu2", "space_group": "Pbam", "share_of_atoms": 0.167, "formation_energy_eV_per_atom": -0.512, "structure_is_by_analogy": true}, {"formula": "Ba3Rh", "space_group": "C2/m", "share_of_atoms": 0.083, "formation_energy_eV_per_atom": -0.224, "structure_is_by_analogy": true}], "energy_above_that_mixture_meV_per_atom": 7}, "notes_on_the_results": {"notes": ["No lower state came from starting with parallel spins."]}, "run_times": {"relaxation_and_ground_state": ["The learned potential PET-MAD, first guess at the structure, which DFT may not use (24 atoms): 13 s on 4 vCPUs (AMD EPYC).", "r²SCAN single point, 4 runs (24 atoms): from 26 s (36 k-points, light settings) to 4.3 min (15 k-points, spin-polarised) on 16 vCPUs (Intel Xeon), summing to 12 min.", "r²SCAN relaxation, 2 runs (24 atoms): 93 s (96 k-points, 2 steps) and 2.0 min (48 k-points, 5 steps) on 16 vCPUs (Intel Xeon).", "r²SCAN single point with band energies (24 atoms, 50 k-points, bands at 73 k-points): 2.0 min on 16 vCPUs (Intel Xeon).", "r²SCAN single point with density of states (24 atoms, 24 k-points, 192-point k-mesh for the density of states): 1.9 min on 16 vCPUs (Intel Xeon).", "r²SCAN+SOC single point with density of states (24 atoms, 24 k-points, 192-point k-mesh for the density of states): 6.3 min on 16 vCPUs (Intel Xeon).", "Together these used 6.8 vCPU-hours."]}}